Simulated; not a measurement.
{"formula": "Zr2NiRuBi2", "space_group": "I-42d", "property": "Mössbauer parameters", "of": {"nucleus": "99Ru"}, "method": {"name": "r²SCAN", "program": "dft", "known_error": "In our tests its isomer shifts missed 11 measured ones by 0.06 mm/s on average, of a range of 1.9."}, "notes": ["The parameters are for atoms at rest. Velocities are for the γ ray of 89.4 keV. The coupling is eQVzz, for the excited level's tabulated quadrupole moment Q of +231 mb (Stone, IAEA, INDC(NDS)-0833, 2021).", "The isomer shift is against Ru metal, from the density at the nucleus by a straight line that is fitted to the measured shifts of 11 sites. Four of those are complex ions, which we calculated in salts of our own choice. We haven't compared this nucleus's calculated couplings with measured ones.", "Spin–orbit coupling is left out, which can move the gradients at and beside Bi. In our tests it moved some heavy elements' by next to nothing, and Bi's in Bi₂Se₃ by over half.", "The remaining notes are on the crystal's structure and ground state.", "Without spin–orbit coupling, the gap in r²SCAN of a compound of Pb, Bi or Po can be far wider than the real one, as it is in PbTe and Bi₂Te₃."], "structure": {"cell": {"a": 6.333, "c": 12.638}, "sites": [["Zr", "8d", 0.2538, 0.25, 0.125], ["Ni", "4a", 0, 0, 0], ["Ru", "4b", 0, 0, 0.5], ["Bi", "8d", 0.7592, 0.25, 0.125]], "relaxed_in": "r²SCAN", "starting_structure": "a calculated one from the Open Quantum Materials Database"}, "values": {"sites": {"Ru": {"isomer_shift_mm_per_s": -0.37, "quadrupole_coupling_mm_per_s": 0.04, "Vzz_1e21_V_per_m2": 0.57, "asymmetry": 0, "Vzz_axis": "along c"}}}, "ground_state": {"method": "r²SCAN", "program": "dft", "energy_above_hull_meV_per_atom": 0, "magnetic_order": "none"}, "notes_on_the_results": {"notes": ["By Löwdin's projections, Ru's d orbitals hold 7.61 electrons, and dxy + dx²−y² − (dxz + dyz)/2 − dz² is +0.02, with z along the axis of Vzz. These counts move charge from anions to cations, so they compare only between sites with like neighbours, and to about 0.03 electron. A positive imbalance makes Vzz more positive, but uneven p orbitals, which aren't counted, often outweigh it."]}, "run_times": {"this_property": ["r²SCAN single point with electric field gradients (12 atoms, 147 k-points): 17 s on 4 vCPUs (AMD EPYC).", "r²SCAN single point (12 atoms, 147 k-points): 25 s on 4 vCPUs (AMD EPYC).", "Together these used 2.8 vCPU-minutes."]}}